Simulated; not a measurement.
{"formula": "Ni2S3", "space_group": "R-3c", "property": "magnetic moments under pressure", "method": {"name": "r²SCAN, from cells of slightly less and more volume with the shape and atoms relaxed, at 0 K", "program": "dft", "known_error": "In our tests of r²SCAN on three strongly magnetic metals, the net moment's fall with pressure was within 12% of the measured one in two of them, but three times too small in YFe₂, and in 29 crystals whose d ln m/d ln V was 1 or more, another meta-GGA found no magnetic order in half, and typically differed by a factor of two in the rest."}, "notes": ["The remaining notes are on the crystal's structure and ground state.", "Without a U, r²SCAN can turn an insulating sulfide or selenide with moments into a metal, as r²SCAN did GaV₄S₈ in our tests, though most such metals had no gap in HSE06 either."], "caution": "The crystal's structure or ground state is in some doubt; see the notes after the results.", "values": {"log_moment_slope_with_log_volume": 5.32, "hydrostatic_bulk_modulus_GPa": 111}, "structure": {"cell": {"a": 5.79, "c": 15.363}, "sites": [["Ni", "12c", 0, 0, 0.1529], ["S", "18e", 0.3058, 0, 0.25]], "relaxed_in": "r²SCAN", "starting_structure": "a calculated one from the Alexandria database"}, "ground_state": {"method": "r²SCAN", "program": "dft", "energy_above_hull_meV_per_atom": 94, "magnetic_order": "antiferromagnetic"}, "notes_on_the_results": {"notes": ["With 2% less and more volume (steps of 0.02 in ln V), and the shape and atoms relaxed, in the same magnetic order, the pressure changes by +2.31 and −2.13 GPa, which is a bulk modulus of 111 GPa. Each 1% of volume changes a by 0.30% and c by 0.40%.", "The integral of the spin density's size, which is 0.28 μB per atom, changes by −11.86% when squeezed and by +9.40% when stretched, so d ln m/d ln V is 5.32.", "The remaining notes are on the crystal's structure and ground state.", "DFT often gives a metal weak moments that the real one lacks, so this one's may not be real."]}, "run_times": {"this_property": ["r²SCAN relaxation in a fixed cell, 5 runs (10 atoms, 9×9×9 k-mesh, spin-polarised): from 20 s (2 steps) to 58 s (3 steps) on 16 vCPUs, summing to 3.5 min."]}}